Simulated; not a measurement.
{"formula": "Pu4C2Br5", "space_group": "C2/m", "property": "orbital make-up of the electronic states", "method": {"name": "r²SCAN+rVV10, with Löwdin's projections of the states", "program": "our DFT code", "known_error": "In our tests on 61 crystals, our DFT code and VASP agreed within 0.05 eV on a centre and 1 point on a share nine times in ten, but another choice of orbitals often changes a share by 10 to 60% of itself, and typically moves a centre by 0.1 eV, or by 0.3 for an early metal's d and 0.7 for a metal's p."}, "notes": ["Our DFT code projects the states on free atoms' orbitals, made orthogonal by Löwdin's method, and our own script averages over energy, so counts and shares are approximate.", "A shell's centre is the mean energy of the middle 80% of its filled states, over all its element's atoms, and its marks are the means around their 10% and 90% points. Its count includes its share of the bonds, so a formally empty shell has one too.", "Energies are from the Fermi level, and states are counted down to −12 eV, or −17 for Pu 6d, C 2p and Br 4p. A shell may have gaps between its marks, so its centre is a mean and needn't be a level. Weight in a distant band can pull a mark far out, and the centre too.", "In reality the 5f states of Pu are much changed by spin–orbit coupling and by correlation, which are left out, so their figures are only a rough guide.", "Densities of states are of both spins, and are converged to about 5%, except beside narrow peaks and in dips. Those at the Fermi level are averaged over about 0.1 eV, so beside a steep edge they take in its tail.", "The rest of the states lies in shells that aren't named, such as most elements' outer s, or in no orbital, as between the atoms. Most metals' empty p shells aren't projected on, so their neighbours' counts and shares take in part of that weight.", "The d shell of Pu is wide enough to take in part of the neighbours' states, so its weight in the filled states and at the Fermi level can be too high.", "These states are calculated without spin–orbit coupling, which would split Br 4p.", "The remaining notes are on the crystal's structure and ground state.", "A partly filled 5f shell has several states in r²SCAN, and a calculation can end in one that is up to 0.1 eV per atom above the lowest, with another gap and another ranking of the magnetic orders. In our tests, r²SCAN's volumes for metals with moments on plutonium ran from 6% too small to 10% too large.", "The ground state's moments on plutonium are the spins alone, without the orbital moments that spin–orbit coupling brings. The real moments on plutonium, and their order, may be quite different, and in many such metals they vanish.", "DFT can miss strong correlation in the 5f bands of plutonium, so the real states at the Fermi level may be quite different.", "Without a U, r²SCAN+rVV10 can turn an insulating oxide or halide with moments into a metal.", "r²SCAN+rVV10 can give a metal moments that are too large, or that the real one lacks, and can choose the wrong order."], "caution": "The crystal's structure or ground state is in some doubt; see the notes after the results.", "values": {"filled_shells": {"Pu 6d": {"electrons_per_atom": 2.0, "centre_eV": null, "lower_mark_eV": null, "upper_mark_eV": -0.8}, "Pu 5f": {"electrons_per_atom": 5.4, "centre_eV": -1.28, "lower_mark_eV": -2.5, "upper_mark_eV": -0.5}, "C 2p": {"electrons_per_atom": 3.0, "centre_eV": -3.98, "lower_mark_eV": null, "upper_mark_eV": -1.2}, "Br 4p": {"electrons_per_atom": 5.1, "centre_eV": -4.82, "lower_mark_eV": -6.0, "upper_mark_eV": -3.8}}, "states_at_the_fermi_level_per_eV_per_atom": null, "mean_states_per_eV_per_atom_in_ranges_from_the_fermi_level": {"−1.5 to 0 eV": 1.08, "−0.3 to 0 eV": 0.36, "0 to 0.3 eV": 1.6, "0 to 1.5 eV": 0.67}, "shares_at_the_fermi_level_percent": {"Pu 5f": 91, "Pu 6d": 5, "Br 4p": 2, "C 2p": 1, "the rest": 1}, "states_at_the_fermi_level_per_eV_per_atom_of_its_element": null}, "structure": {"cell": {"a": 18.138, "b": 3.756, "c": 8.133, "beta": 100.35}, "sites": [["Pu", "4i", 0.1663, 0, 0.5627], ["Pu", "4i", 0.4972, 0, 0.2995], ["C", "4i", 0.0397, 0, 0.5136], ["Br", "2a", 0, 0, 0], ["Br", "4i", 0.3367, 0, 0.7184], ["Br", "4i", 0.3335, 0, 0.1608]], "relaxed_in": "r²SCAN+rVV10", "starting_structure": "a calculated one from the Alexandria database"}, "ground_state": {"method": "r²SCAN+rVV10", "program": "our DFT code", "energy_above_hull_meV_per_atom": 0, "magnetic_order": "ferromagnetic", "kind_of_order_is_decided_in_this_method": false}, "notes_on_the_results": {"notes": ["Part of Pu 6d lies far down, among the s bands, which pull its lower mark down to −11.8 eV, and can pull its centre too, which comes out at −4.19 eV, so neither is given as a value.", "Part of C 2p lies far down, among the s bands, which pull its lower mark down to −8.7 eV, so that isn't given as a value.", "No value is given for the states at the Fermi level, since the states vary too steeply with energy there for an average to describe them.", "Within 1.5 eV of the Fermi level the density of states, per eV and atom and averaged over about 0.1 eV, is highest (2.22) at −1.30 eV. It stays above half of that from −1.83 to −1.12 eV, which reaches beyond those 1.5 eV. Within 1.5 eV of the Fermi level it is lowest (0.28) at +0.85 eV.", "The remaining notes are on the crystal's structure and ground state.", "The magnetic order is undecided, since the lowest states are too close to rank with confidence."]}, "run_times": {"this_property": ["Our DFT code, r²SCAN+rVV10 single point with density of states (11 atoms, 500 k-points, 2,592-point k-mesh for the density of states, spin-polarised): 22 min on 16 vCPUs (Intel Xeon)."]}}